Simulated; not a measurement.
{"step": "PH2* → PH* + H*", "face": "Ir(111)", "about": "Part of a network of reactions for the thermal atomic layer deposition of Ir on itself. The slab was cut from the crystal at rev-vdW-DF2's lattice (a = 3.859 Å), and is 11.1 Å thick, with its lowest 67% of atoms held. In rev-vdW-DF2's tests of this slab with Cl, CO and an adatom, a finer k-mesh than the energies' moved an energy of adsorption by up to 0.02 eV (1.0%), a wider cell (where the site was the same) by 0.05 eV (2.3%), and more held layers by 0.06 eV (2.9%), where the percentages are of those energies' mean size.", "method": "Plane-wave PAW DFT in our DFT code. rev-vdW-DF2 made the structures and vibrations, from starts that learned potentials proposed, and r²SCAN+rVV10, optB88-vdW and RPBE are single points on those structures. optB88-vdW is close kin to rev-vdW-DF2, so their agreement shows little, and RPBE has no dispersion, so it binds large fragments too weakly. A star marks what is adsorbed. Each fragment is alone in its cell on a clean face, where a film that grows is crowded and rough. Energies are electronic, with no zero-point energy unless they say so. The slab is Ir96, with its lowest 64 atoms held, in a cell of 1.03 nm² by 27.5 Å, with a dipole correction. Its k-mesh is 2×2 shifted for structures and 3×3 shifted for energies, which are extrapolated from a Gaussian smearing of 0.2 eV. Each energy had a search for lower electronic states. rev-vdW-DF2's also tested for a magnet, and the other methods have spin only where it found one. Wavenumbers are with the slab held still, so by the reduced mass the stretch of a bond to one of its atoms is too low, by up to about half where that atom is much the lighter. Reactants and products are each at their lowest found, and apart, from runs that aren't among those timed here. Atoms count as bonded within 1.22 times the sum of their covalent radii plus 0.1 Å, and hollows of different stacking aren't told apart.", "search": "The learned potential PET-MAD began 18 scans and 40 guesses with the bonds half made, and refined the lowest, which it also tried at 24 other places. Another learned potential climbed from 32 copies of the lowest tops. DFT tried 3 of the lowest paths, and a lower one may exist. Moves between sites and conformers are taken to be faster than the step. One calculator jumped between all these structures, which is the likely cause of any warning on its trajectory's energy.", "known_errors": ["Against 15 barriers of small molecules on Ru, Rh, Ir and NiAl, derived from measurements (three are those of functionals that match molecular beams, one of them RPBE), the mean absolute error was 0.41 eV (46% of the mean size) in rev-vdW-DF2, 0.50 (55%) in r²SCAN+rVV10, 0.35 (39%) in optB88-vdW and 0.16 (18%) in RPBE. On average rev-vdW-DF2 put the 7 from the gas 0.56 eV (77%) too low, the 5 splittings on the surface 0.29 eV (31%) too low and the 3 recombinations 0.28 eV (22%) too high. In rev-vdW-DF2, 29 differences between them of over 0.2 eV (0.87 on average) were 58% off, and 86% had the right sign. So rev-vdW-DF2 missed our pass mark (0.2 eV and 25%, with differences under 50% off and 85% right in sign). RPBE met it. Trends between faces are barely tested. No measured case had a halogen, a precursor or a large ligand, or was on Mo or a silicide.", "A random 162 steps were searched again on PET-MAD alone, about three times as hard and from another seed. In rev-vdW-DF2 its top was over 0.1 eV lower (about 14% of a typical barrier) in 24, and that much higher in 11. Only 10 of the lower ones were converged saddles that lead to the products, and those were at most 0.5 eV lower.", "As a test of the program alone, VASP made r²SCAN+rVV10 single points on the same structures for 1099 steps of smaller fragments without spin. Its barriers differed from our DFT code's by a mean 0.004 eV (0.6% of their mean size), and by at most 0.03."], "outcome": "The top is a saddle that was converged on DFT's forces, with a negative curvature along its mode. DFT relaxations from its two sides gave the structures before and after it. Those could stop at 0.05 eV/Å, so either may be a shelf and no true minimum.", "top_above_the_reactants_eV": {"rev-vdW-DF2": 0.25, "r²SCAN+rVV10": 0.21, "optB88-vdW": 0.3, "RPBE": 0.3, "range": "0.09 eV, 34% of their mean size (0.09 eV without RPBE)"}, "reaction_energy_eV": {"rev-vdW-DF2": -0.62, "r²SCAN+rVV10": -0.75, "optB88-vdW": -0.56, "RPBE": -0.54, "range": "0.21 eV, 34% of their mean size (0.19 eV without RPBE)", "signs": "agree"}, "rates": {"about": "By transition-state theory, at kT/h over the highest in free energy of the top and the two sides, with no tunnelling, diffusion or count of equivalent paths. Where two fragments meet, a constant is per site, and is to be multiplied by both coverages. The adsorbate's atoms vibrate harmonically on a rigid slab, with imaginary modes and those under 50 cm⁻¹ raised to that, which understates the entropy of what is loosely bound.", "°C": [200, 300, 400], "forward": {"rev-vdW-DF2_zero_point_change_to_the_top_eV": -0.07, "rev-vdW-DF2_prefactor_over_the_top_at_300_°C_per_s": "5.0e+12", "log10_rate_constant_per_s": {"rev-vdW-DF2": [10.8, 11.2, 11.4], "r²SCAN+rVV10": [11.2, 11.5, 11.7], "optB88-vdW": [10.2, 10.7, 11.0], "RPBE": [10.2, 10.7, 11.0], "range": [1.0, 0.8, 0.7], "range_without_RPBE": [1.0, 0.8, 0.7]}}, "backward": {"rev-vdW-DF2_zero_point_change_to_the_top_eV": -0.01, "rev-vdW-DF2_prefactor_over_the_top_at_300_°C_per_s": "5.7e+12", "log10_rate_constant_per_s": {"rev-vdW-DF2": [3.6, 5.2, 6.3], "r²SCAN+rVV10": [2.7, 4.4, 5.7], "optB88-vdW": [3.7, 5.3, 6.4], "RPBE": [3.9, 5.5, 6.6], "range": [1.2, 1.1, 0.9], "range_without_RPBE": [1.0, 0.9, 0.7]}}}, "in_rev-vdW-DF2": {"apart": {"PH2*": "P to 2 Ir", "H*": "H to 1 Ir", "PH*": "P to 3 Ir"}, "along_the_path": {"before": {"eV_against_the_top_on_the_structures_mesh": -0.23, "parting_P1–H3_Å": 1.42, "bonded": "P to 2 Ir"}, "top": {"eV_against_the_top_on_the_structures_mesh": 0.0, "parting_P1–H3_Å": 1.5, "bonded": "P to 3 Ir"}, "after": {"eV_against_the_top_on_the_structures_mesh": -0.72, "parting_P1–H3_Å": 2.57, "bonded": "P to 3 Ir; H to 1 Ir"}}, "at_the_top": {"bonds_to_the_slab_Å": {"P1–Ir(s)": [2.26, 2.26, 2.59]}, "own_bonds_Å": {"P1–H2": 1.43, "P1–H3": 1.5}, "bader_charge_e": 0.22, "bader_charges_e": {"P1": 0.93, "H2": -0.38, "H3": -0.33}, "work_function_eV": {"clean": 5.75, "with_it": 5.18}, "d_band_centre_of_the_bonded_atoms_when_clean_eV": -2.13, "largest_move_of_a_slab_atom_Å": 0.12, "wavenumbers_cm-1": "359i 222 284 386 438 601 937 1808 2250", "structure_Å": "P1 0.00 0.00 1.76; H2 -0.01 -0.53 3.09; H3 0.00 1.46 2.09; Ir(s) -1.44 -0.50 0.09; Ir(s) 1.44 -0.51 0.09; Ir(s) -0.01 1.94 0.04"}}, "run_times": ["a search for a fragment's poses with the learned potential PET-MAD (99 atoms): 213 s on 16 vCPUs (AMD EPYC).", "a search for a step's saddles with the learned potential PET-MAD (99 atoms): 1,727 s on 16 vCPUs (AMD EPYC).", "rev-vdW-DF2 search for a saddle and its ends in our DFT code, with the learned potential PET-MAD choosing the steps, 2 runs (99 atoms): 817 to 1,330 s each on 16 vCPUs (AMD EPYC, Intel Xeon).", "rev-vdW-DF2 relaxation of a slab in our DFT code (96 atoms): 58 s on 16 vCPUs (AMD EPYC).", "rev-vdW-DF2 single point on a slab in our DFT code, with a search for lower electronic states, 3 runs (96 to 99 atoms): 30 to 792 s each on 16 vCPUs (AMD EPYC).", "r²SCAN+rVV10 single point on a slab in our DFT code, with a search for lower electronic states, 2 runs (96 to 99 atoms): 206 to 332 s each on 16 vCPUs (AMD EPYC).", "optB88-vdW single point on a slab in our DFT code, with a search for lower electronic states, 2 runs (96 to 99 atoms): 52 to 87 s each on 16 vCPUs (AMD EPYC).", "RPBE single point on a slab in our DFT code, with a search for lower electronic states, 2 runs (96 to 99 atoms): 39 to 89 s each on 16 vCPUs (AMD EPYC).", "searches for saddles and their ends with a learned potential, and not DFT (99 atoms): 5 s on one shared H100.", "rev-vdW-DF2 force constants of an adsorbate by finite differences in our DFT code (99 atoms): 584 s on 16 vCPUs (AMD EPYC)."]}